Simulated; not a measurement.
{"formula": "Ni3Ge", "space_group": "Pm-3m", "property": "relaxed structure and formation energy", "method": {"name": "r²SCAN", "program": "dft", "known_error": "On alloys and other crystals with few anions or none in our tests, it missed measured formation enthalpies by 0.05 eV per atom and volumes by 1.5% on average."}, "notes": ["A learned potential took the relaxation's first steps, and DFT finished it. No distortion of lower symmetry was looked for, except any that an order of spins or orbitals brings, so the crystal may be unstable against one.", "The hull is built from a list of measured and predicted phases of these elements, in the same method. Most of those were relaxed by a learned potential and then loosely by DFT, which in a few left the potential's cell as it was.", "In our tests the cohesive energies of 22 transition metals missed by 0.4 eV per atom on average, and a compound carries its elements' errors in proportion.", "The states at the Fermi level are averaged over about 0.1 eV.", "The formation energy is relative to ferromagnetic fcc Ni and diamond Ge."], "values": {"formation_energy_eV_per_atom": -0.244, "energy_above_hull_meV_per_atom": 0, "cohesive_energy_eV_per_atom": 4.7, "band_gap_eV": 0.0, "states_at_fermi_level_per_eV_per_atom": 0.53, "unenhanced_sommerfeld_coefficient_mJ_per_K2_per_mol_of_atoms": 1.25, "density_g_per_cm3": 9.37, "volume_Å3_per_atom": 11.02, "magnetic_order": "none", "dimensions_of_bonding": 3, "is_polar": false, "nearest_neighbours_Å": {"Ni–Ge": 2.5, "Ni–Ni": 2.5}, "neighbours": {"Ni": "8 Ni at 2.50 Å and 4 Ge at 2.50 Å [cuboctahedron]", "Ge": "12 Ni at 2.50 Å [cuboctahedron]"}, "shortest_distances_of_other_pairs_Å": {"Ge–Ge": 3.53}, "lowest_mixture_of_other_formulas": [{"formula": "Ni31Ge12", "space_group": "P321", "share_of_atoms": 0.896, "formation_energy_eV_per_atom": -0.231, "structure_is_by_analogy": true}, {"formula": "Ni", "share_of_atoms": 0.104}], "energy_above_that_mixture_meV_per_atom": -37}, "measured": ["The measured melting point is 1405 K, from an assessed phase diagram (assessed by the Alloy Phase Diagram Program).", "The measured elastic constants are C₁₁ = 263 GPa, C₁₂ = 143 GPa and C₄₄ = 103 GPa, at room temperature, on a single crystal (quoted by Yousefpour and Bhattacharya, arXiv:2612.09144, 2026).", "Measured: formation enthalpy -117 kJ/mol."], "structure": {"cell": {"a": 3.533}, "sites": [["Ni", "3c", 0, 0.5, 0.5], ["Ge", "1a", 0, 0, 0]], "relaxed_in": "r²SCAN", "before_relaxation": {"source": "a calculated one from the Materials Project", "space_group": "Pm-3m", "cell": {"a": 3.53}, "sites": [["Ni", "3c", 0, 0.5, 0.5], ["Ge", "1a", 0, 0, 0]]}}, "notes_on_the_results": {"notes": ["Learned potentials relaxed some other structures of this formula and put them higher, and DFT didn't calculate them, so one may still be lower. The nearest are in space groups P6_3/mmc and Pmmn, and are estimated to lie about 30 and 40 meV per atom higher.", "The relaxed crystal is itself among the listed phases, one from the Materials Project, and the Materials Project or the COD lists a sample in its space group.", "Weak moments appear on a coarse mesh of k-points, but not on the finest."]}, "run_times": {"relaxation_and_ground_state": ["r²SCAN single point, 11 runs: from 3 s (4 atoms, 686 k-points, light settings) to 98 s (8 atoms, 432 k-points, spin-polarised, light settings) on 4 vCPUs, summing to 5.4 min.", "r²SCAN relaxation, 2 runs (4 atoms, spin-polarised): 67 s (864 k-points, 5 steps) and 68 s (4,394 k-points, 4 steps) on 4 vCPUs.", "r²SCAN single point with band energies (4 atoms, 11×11×11 k-mesh, bands at 176 k-points): 4 s on 4 vCPUs (AMD EPYC 9R45).", "Together these used 31 vCPU-minutes."]}}